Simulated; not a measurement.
{"formula": "Eu2Mg3H10", "space_group": "C2/m", "property": "band gap and magnetic moments under pressure", "method": {"name": "r²SCAN, from cells of slightly less and more volume with the shape and atoms relaxed, at 0 K", "program": "dft", "known_error": "In our tests of r²SCAN on nine mostly stiff crystals without moments, the gap's dE/d ln V was on average 1.0 eV from the measured one and its dE/dP 7 meV per GPa, though a soft crystal's error per GPa can be many times that, and those tests say nothing of a magnet's slopes."}, "notes": ["The remaining notes are on the crystal's structure and ground state.", "The measured crystal that matches it was made under high pressure, and may be only metastable at normal pressure.", "r²SCAN can make the volume of a compound of divalent Eu 5% too small.", "r²SCAN puts europium's filled 4f states too high, so the real gap may be much wider than r²SCAN's.", "r²SCAN can choose the wrong magnetic order, or give one to a crystal that really has none."], "structure": {"cell": {"a": 17.378, "b": 5.62, "c": 7.246, "beta": 110.93}, "sites": [["Eu", "4i", 0.1165, 0, 0.722], ["Eu", "4i", 0.2231, 0, 0.3186], ["Mg", "4g", 0, 0.2415, 0], ["Mg", "4i", 0.3245, 0, 0.9755], ["Mg", "4i", 0.4248, 0, 0.5524], ["H", "4e", 0.25, 0.25, 0], ["H", "4h", 0, 0.2642, 0.5], ["H", "4i", 0.0118, 0, 0.1919], ["H", "4i", 0.2598, 0, 0.7019], ["H", "4i", 0.3638, 0, 0.2579], ["H", "4i", 0.4808, 0, 0.823], ["H", "8j", 0.1151, 0.2244, 0.0337], ["H", "8j", 0.1542, 0.2526, 0.4817]], "relaxed_in": "r²SCAN", "starting_structure": "a calculated one from the Materials Project"}, "values": {"gap_slope_with_pressure_meV_per_GPa": -29.4, "gap_slope_with_log_volume_eV": 1.37, "least_direct_gap_slope_with_log_volume_eV": 1.37, "log_moment_slope_with_log_volume": 0.0, "hydrostatic_bulk_modulus_GPa": 46.5}, "ground_state": {"method": "r²SCAN", "program": "dft", "energy_above_hull_meV_per_atom": 14, "band_gap_eV": 0.63, "magnetic_order": "ferromagnetic"}, "notes_on_the_results": {"notes": ["With 2% less and more volume (steps of 0.02 in ln V), and the shape and atoms relaxed, in the same magnetic order, the pressure changes by +0.97 and −0.90 GPa, which is a bulk modulus of 46.5 GPa. Each 1% of volume changes a by 0.30%, b by 0.29% and c by 0.40%, and the angles too.", "The r²SCAN gap changes by −27 meV when squeezed and by +28 meV when stretched, so dE/d ln V is 1.37 eV and dE/dP is −29.4 meV per GPa.", "The gap stays direct, so the least direct gap has nearly the same slope.", "The integral of the spin density's size, which is 0.95 μB per atom, changes by 0.00% when squeezed and by 0.00% when stretched, so d ln m/d ln V is 0.00. The net moment doesn't change."]}, "run_times": {"this_property": ["r²SCAN relaxation in a fixed cell, 7 runs (30 atoms, 135 k-points, spin-polarised): from 30 s (1 step) to 53 s (4 steps) on 16 vCPUs (AMD EPYC), summing to 5.1 min.", "r²SCAN single point with band energies, 3 runs (30 atoms, 135 k-points, spin-polarised): from 26 s (bands at 49 k-points) to 37 s (bands at 50 k-points) on 16 vCPUs (AMD EPYC), summing to 90 s.", "Together these used 1.8 vCPU-hours."]}}